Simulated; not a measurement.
{"formula": "V6Si5", "space_group": "Ibam", "property": "phonon-limited electrical resistivity", "method": {"name": "An attempt at harmonic phonons and their coupling to each spin's electrons by linear response in PBEsol, without spin–orbit coupling", "program": "dft", "known_error": "It leaves out magnons and disorder of the spins, and in our tests it gave 0.24 to 0.79 times the measured resistivities of seven magnets that are ordered at 300 K, and Fe's current a polarisation of 21%, against 77% measured in a film (arXiv:2412.20531)."}, "notes": ["It's in PBEsol since we don't run r²SCAN's linear response on magnets.", "The remaining notes are on the crystal's structure and ground state.", "r²SCAN can give a metal moments that are too large, or that the real one lacks, and can choose the wrong order."], "values": {"resistivity_300K_microohm_cm": null}, "structure": {"cell": {"a": 7.46, "b": 15.864, "c": 4.806}, "sites": [["V", "8g", 0, 0.3107, 0.25], ["V", "8j", 0.116, 0.1429, 0], ["V", "8j", 0.2466, 0.4349, 0], ["Si", "4a", 0, 0, 0.25], ["Si", "8j", 0.0898, 0.5635, 0], ["Si", "8j", 0.2013, 0.7862, 0]], "relaxed_in": "r²SCAN", "starting_structure": "a measured one from the Crystallography Open Database"}, "ground_state": {"method": "r²SCAN", "program": "dft", "energy_above_hull_meV_per_atom": 6, "magnetic_order": "ferrimagnetic"}, "notes_on_the_results": {"notes": ["No value is given. PBEsol loses its moments, so the response would be of another state than the ground state's. Either state may be the real one."]}, "run_times": {"this_property": ["PBEsol single point (22 atoms, 45 k-points, spin-polarised): 29 s on 4 vCPUs (Intel Xeon Platinum 8124M).", "PBEsol single point, 2 runs (22 atoms, 432 k-points): 12 s and 28 s (spin-polarised) on 16 vCPUs (AMD EPYC).", "PBEsol relaxation (22 atoms, 135 k-points, 6 steps): 15 s on 16 vCPUs (AMD EPYC).", "Together these used 17 vCPU-minutes."]}}